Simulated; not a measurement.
{"formula": "CrCo2Pt3", "space_group": "Cmmm", "property": "orbital make-up of the electronic states", "method": {"name": "r²SCAN, with Löwdin's projections of the states", "program": "our DFT code", "known_error": "In our tests on 61 crystals, our DFT code and VASP agreed within 0.05 eV on a centre and 1 point on a share nine times in ten, but another choice of orbitals often changes a share by 10 to 60% of itself, and typically moves a centre by 0.1 eV, or by 0.3 for an early metal's d and 0.7 for a metal's p."}, "notes": ["Our DFT code projects the states on free atoms' orbitals, made orthogonal by Löwdin's method, and our own script averages over energy, so counts and shares are approximate.", "A shell's centre is the mean energy of the middle 80% of its filled states, over all its element's atoms, and its marks are the means around their 10% and 90% points. Its count includes its share of the bonds, so a formally empty shell has one too.", "Energies are from the Fermi level, and states are counted down to −12 eV, or −17 for Cr 3d. A shell may have gaps between its marks, so its centre is a mean and needn't be a level. Weight in a distant band can pull a mark far out, and the centre too.", "Densities of states are of both spins, and are converged to about 5%, except beside narrow peaks and in dips. Those at the Fermi level are averaged over about 0.1 eV, so beside a steep edge they take in its tail.", "The rest of the states lies in shells that aren't named, such as most elements' outer s, or in no orbital, as between the atoms. Most metals' empty p shells aren't projected on, so their neighbours' counts and shares take in part of that weight.", "These states are calculated without spin–orbit coupling, which would split Pt 5d.", "The remaining notes are on the crystal's structure and ground state.", "r²SCAN puts the magnetic metals Cr, Fe and Co too low in energy beside many of their compounds, so one that has been made can seem unstable, most of all where that element is among its competing phases.", "A non-collinear magnetic order, of which none was calculated, may be lower.", "r²SCAN can give a metal moments that are too large, or that the real one lacks, and can choose the wrong order."], "caution": "The crystal's structure or ground state is in some doubt; see the notes after the results.", "values": {"filled_shells": {"Cr 3d": {"electrons_per_atom": 4.9, "centre_eV": -2.05, "lower_mark_eV": -5.1, "upper_mark_eV": -0.4}, "Co 3d": {"electrons_per_atom": 7.6, "centre_eV": -2.69, "lower_mark_eV": -5.1, "upper_mark_eV": -0.6}, "Pt 5d": {"electrons_per_atom": 9.0, "centre_eV": -3.79, "lower_mark_eV": -6.0, "upper_mark_eV": -1.3}}, "states_at_the_fermi_level_per_eV_per_atom": 0.54, "mean_states_per_eV_per_atom_in_ranges_from_the_fermi_level": {"−1.5 to 0 eV": 1.16, "−0.3 to 0 eV": 0.83, "0 to 0.3 eV": 0.48, "0 to 1.5 eV": 0.76}, "shares_at_the_fermi_level_percent": {"Co 3d": 30, "Pt 5d": 29, "Cr 3d": 25, "the rest": 16}, "states_at_the_fermi_level_per_eV_per_atom_of_its_element": {"Cr 3d": 0.81, "Co 3d": 0.49, "Pt 5d": 0.31}}, "structure": {"cell": {"a": 3.861, "b": 11.527, "c": 7.439}, "sites": [["Cr", "4i", 0, 0.3349, 0], ["Co", "2a", 0, 0, 0], ["Co", "2d", 0, 0, 0.5], ["Co", "4j", 0, 0.3316, 0.5], ["Pt", "4l", 0, 0.5, 0.2548], ["Pt", "8n", 0, 0.1659, 0.2529]], "relaxed_in": "r²SCAN", "starting_structure": "a calculated one from the Alexandria database"}, "ground_state": {"method": "r²SCAN", "program": "our DFT code", "energy_above_hull_meV_per_atom": 44, "magnetic_order": "ferrimagnetic"}, "notes_on_the_results": {"notes": ["Within 1.5 eV of the Fermi level the density of states, per eV and atom and averaged over about 0.1 eV, is highest (1.61) at the lower end of that range. Within 1.5 eV of the Fermi level it is lowest (0.45) at +0.25 eV.", "The remaining notes are on the crystal's structure and ground state.", "In its magnetic order, a distortion shifts atoms by up to 0.02 Å, which is averaged out in the structure that is given."]}, "run_times": {"this_property": ["Our DFT code, r²SCAN single point with density of states (12 atoms, 500 k-points, 2,916-point k-mesh for the density of states, spin-polarised): 15 min on 16 vCPUs (Intel Xeon)."]}}